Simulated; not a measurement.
{"formula": "HfSiO4", "space_group": "I4_1/amd", "property": "point defect", "of": {"defect": "interstitial Mg"}, "method": {"name": "DD-RSH-CAM supercell at one k-point, with the atoms relaxed from where r²SCAN left them after a search in PBEsol, and corrected for its size, with r²SCAN's changes of energy in a larger supercell of 252 atoms", "program": "VASP 6.6.1, with our DFT code for the band gap and the permittivities, and pydefect 0.10.1 for the correction", "known_error": "This sort of defect wasn't checked systematically, but donors' levels deeper than 0.1 eV were 0.4 eV from measured ones on average, and anion vacancies' 0.2 eV; those tests had no larger supercell and no relaxation in the hybrid. This method failed a later check on impurities of many sorts, though it would have passed without the cases in Ge. It missed 6 of 24 measured levels, and we allowed at most a fifth. With each missed one put at a band edge, it was off by 19% of the gap on average, and a guess of mid-gap by 28%. That leaves out 82 more, which it hadn't settled or hadn't been run for. Of the 17 in hosts other than Ge it missed 3, and was off by 14%, against that guess's 25%."}, "notes": ["Only its likeliest places were calculated, so a lower one may have been missed.", "The remaining notes are on the crystal's structure and ground state.", "The gap in r²SCAN is typically 20 to 30% too narrow, by our tests."], "caution": "Some of these results are doubtful; see the notes after them.", "values": {"stable_charges": null, "transition_levels": null}, "structure": {"origin_choice": 2, "cell": {"a": 6.582, "c": 5.971}, "sites": [["Hf", "4a", 0, 0.75, 0.125], ["Si", "4b", 0, 0.25, 0.375], ["O", "16h", 0, 0.0654, 0.1949]], "relaxed_in": "r²SCAN", "starting_structure": "a measured one from the Crystallography Open Database"}, "ground_state": {"method": "r²SCAN", "program": "our DFT code", "energy_above_hull_meV_per_atom": 0, "magnetic_order": "none"}, "notes_on_the_results": {"notes": ["Charges from +2 to −4 were calculated, in a supercell of 96 atoms whose images lie 11.1 Å apart. There, at one mean-value k-point, away from Γ, VASP relaxed 31 defect structures with PBEsol, and then, with r²SCAN, the best at each charge that the defect held. A relaxation stops, often at its first step in the second functional, once it is predicted to gain under 4 meV more in the first or 8 meV in the second, and that gain is counted. One that runs out of steps may have up to 50 meV left. The size correction (after Kumagai and Oba) uses a static permittivity of 11.6.", "VASP then relaxed the perfect cell and seven of the defect's structures in DD-RSH-CAM, on the same lattice. The perfect cell's atoms moved by up to 0.01 Å, which gained 0.12 eV, and the defect's structures were given the same moves beforehand. The valence-band top is the perfect cell's highest level, moved by r²SCAN's step from its k-point to the true top. The gap of 8.92 eV is DD-RSH-CAM's by our DFT code on r²SCAN's structure, less the 0.03 eV by which relaxing narrowed it at the cell's k-point. These values leave out spin–orbit coupling, which hardly changes the ground state's gap. DD-RSH-CAM's share of exact exchange falls from 100% at short range to 27% at long range, which is the inverse of the crystal's electronic permittivity, and is half way between at 0.3 Å. Where a band edge is made of d levels whose shell isn't full, DD-RSH-CAM's gap can be far too wide: by 1 to 3 eV in the monoxides from MnO to NiO (Liu et al., 2020, J. Phys.: Condens. Matter 32, 015502). In our tests it is 0.7 eV too wide in TiO₂, whose shell is empty, and in LiCoO₂, whose cobalt has no moment, it is 6.5 eV where HSE06 gives 4.2.", "With r²SCAN, VASP also relaxed the states that are stable or nearly so in a larger supercell, of 252 atoms whose images lie 14.5 Å apart, and corrected them likewise. That changed their energies by +0.02 eV at +2, −0.02 eV at +1, +0.04 eV at 0, +0.18 eV at −1, +0.33 eV at −2 and +0.38 eV at −3. DD-RSH-CAM wasn't run in that cell, and its energies at those charges are given the same changes.", "Its levels in DD-RSH-CAM aren't settled, since not every run finished soundly.", "Counting from the valence-band top, the study from r²SCAN's energies, in HSE06's gap of 7.2 eV, has (+2/−2) at 5.40 eV. That puts (+2/−2) 1.85 eV below HSE06's conduction-band bottom. Not all of that study's levels are settled.", "These further numbers aren't settled. By DD-RSH-CAM's own states, at +2, 0, −1, −2, −3 and −4, (+2/0) lies 2.33 eV below the conduction-band bottom, (0/−2) lies 2.30 eV below the conduction-band bottom and (−2/−3) lies 0.55 eV below the conduction-band bottom.", "This defect has settled charges or levels only in r²SCAN, so no other functional confirms them.", "Across a series of dopants between the atoms in this crystal, r²SCAN, HSE06 and DD-RSH-CAM agree on the trend of the levels that all three give as values. Among 6 dopants, 15 pairs of those levels have the same charges and lie at least 5% of the gap apart in some functional, and all three put 15 of these pairs in the same order. That leaves out any level that one of them doesn't settle, on which they may agree less. On whether a dopant can turn positive, negative, both or neither anywhere in the gap, they agree for 5 of the 5 whose stable charges all three give."]}, "run_times": {"this_property": ["Our DFT code, r²SCAN DFPT permittivity and Born charges with their ground state (12 atoms, 4×4×4 k-mesh, further k-points of its own for the field's response): 7 s on 4 vCPUs (AMD EPYC 9R45).", "Our DFT code, RPA@r²SCAN dielectric matrix at one q-point with its ground state (12 atoms, 4 k-points, 1,161 empty bands, 150 eV screening cutoff): 13 s on 16 vCPUs (AMD EPYC).", "Our DFT code, DD-RSH-CAM single point (12 atoms, 45 k-points): 21 s on 16 vCPUs (AMD EPYC).", "Our DFT code, DD-RSH-CAM's screened stand-in single point with band energies (12 atoms, 45 k-points, bands at 6 k-points): 49 s on 16 vCPUs (AMD EPYC).", "Our DFT code, r²SCAN single point (12 atoms, 4×4×4 k-mesh): 4 s on 4 vCPUs (AMD EPYC 9R45).", "Our DFT code, HSE06 single point with band energies (12 atoms, 45 k-points, bands at 6 k-points): 41 s on 16 vCPUs (AMD EPYC).", "Our DFT code, r²SCAN single point with band energies (12 atoms, 192 k-points, bands at 4 k-points): 10 s on 4 vCPUs (AMD EPYC).", "Our DFT code, r²SCAN DFPT Γ-point phonons, permittivity and Born charges with their ground state (12 atoms, 4×4×4 k-mesh, further k-points of its own for the field's response): 31 s on 4 vCPUs (AMD EPYC 9R45).", "pydefect, finite-size charge corrections, 41 runs: 1 to 4 s each on 4 vCPUs, summing to 91 s.", "Its runs, timed or not, include those on the perfect crystal, and the semilocal search for the defect's structures."]}}